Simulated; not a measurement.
{"formula": "C12H14N2O2S2", "space_group": "P-1", "property": "Bader charges", "method": {"name": "r²SCAN+rVV10, with Bader's analysis of the density", "program": "our DFT code", "known_error": "In our tests on over 100 crystals, our DFT code's and VASP's mean charges of an element differed by 0.01 e in the median, and by about 0.3 e at most, in perchlorates, where our DFT code's match a calculation with all the electrons."}, "notes": ["Sites are numbered by element in the order of the structure's list, and are given only where an element's atoms differ by 0.05 e or more.", "A Bader charge is not an oxidation state: in a salt it's usually smaller, and in an alloy it also counts how the atoms share the space.", "Our own script averages the atoms' charges, and gives any maximum of the density on a bond between two like atoms of a non-metal or metalloid to those atoms.", "The remaining notes are on the crystal's structure and ground state.", "In a crystal of molecules, the gap in r²SCAN+rVV10 was typically 35 to 45% narrower than by G₀W₀ in our tests."], "values": {"mean_charges_e": {"C": 0.26, "H": 0.12, "O": -1.2, "N": -1.3, "S": 0.09}, "charges_of_unlike_sites_e": {"C1": 0.44, "C2": -0.01, "C3": 1.61, "C4": -0.01, "C5": 0.0, "C6": 0.4, "C7": -0.25, "C8": 0.02, "C9": -0.29, "C10": 0.79, "C11": 0.41, "C12": -0.02, "H1": 0.05, "H2": 0.04, "H3": 0.04, "H4": 0.08, "H5": 0.1, "H6": 0.01, "H7": 0.03, "H8": 0.08, "H9": 0.52, "H10": 0.47, "H11": 0.06, "H12": 0.11, "H13": 0.06, "H14": 0.08, "O1": -1.26, "O2": -1.15, "N1": -1.26, "N2": -1.33, "S1": -0.05, "S2": 0.23}, "mean_basin_volumes_Å3": {"C": 9.0, "H": 5.9, "O": 15.7, "N": 13.4, "S": 29.0}}, "structure": {"cell": {"a": 7.213, "b": 8.005, "c": 11.016, "alpha": 93.04, "beta": 94.95, "gamma": 101.7}, "sites": [["C", "2i", 0.0034, 0.3122, 0.3751], ["C", "2i", 0.0912, 0.3966, 0.2692], ["C", "2i", 0.1145, 0.2095, 0.5603], ["C", "2i", 0.1843, 0.364, 0.9458], ["C", "2i", 0.2445, 0.537, 0.9915], ["C", "2i", 0.2418, 0.1596, 0.77], ["C", "2i", 0.2567, 0.3301, 0.8383], ["C", "2i", 0.2766, 0.1802, 0.6382], ["C", "2i", 0.3615, 0.6322, 0.9181], ["C", "2i", 0.4435, 0.9187, 0.2031], ["C", "2i", 0.4546, 0.1855, 0.6043], ["C", "2i", 0.4756, 0.7736, 0.5165], ["H", "2i", 0.0201, 0.5826, 0.7981], ["H", "2i", 0.0785, 0.6089, 0.5771], ["H", "2i", 0.0897, 0.8123, 0.6522], ["H", "2i", 0.0909, 0.2674, 0.9898], ["H", "2i", 0.0994, 0.0832, 0.7766], ["H", "2i", 0.1833, 0.5202, 0.2995], ["H", "2i", 0.1757, 0.3164, 0.2256], ["H", "2i", 0.2019, 0.5903, 0.0743], ["H", "2i", 0.2743, 0.8465, 0.3377], ["H", "2i", 0.3551, 0.0273, 0.9122], ["H", "2i", 0.3504, 0.8269, 0.5287], ["H", "2i", 0.4304, 0.7656, 0.9305], ["H", "2i", 0.4343, 0.6346, 0.5201], ["H", "2i", 0.4147, 0.1807, 0.4085], ["O", "2i", 0.0501, 0.8291, 0.4137], ["O", "2i", 0.1595, 0.2864, 0.4591], ["N", "2i", 0.3792, 0.0664, 0.827], ["N", "2i", 0.4072, 0.8495, 0.3116], ["S", "2i", 0.2713, 0.988, 0.1194], ["S", "2i", 0.3983, 0.5123, 0.793]], "relaxed_in": "r²SCAN+rVV10", "starting_structure": "a measured one from the Crystallography Open Database"}, "ground_state": {"method": "r²SCAN+rVV10", "program": "our DFT code", "energy_above_hull_meV_per_atom": 181, "magnetic_order": "none"}, "notes_on_the_results": {"notes": ["The remaining notes are on the crystal's structure and ground state.", "Its volume ends 7% smaller than in the measured structure from which it began. The calculation leaves out thermal and zero-point expansion.", "Another structure of this formula, in space group P-1 too, made of separate C₆H₇ONS molecules, lies 29 meV per atom below the crystal."]}, "run_times": {"this_property": ["Our DFT code, r²SCAN+rVV10 single point with Bader charges (64 atoms, 75 k-points): 46 s on 16 vCPUs (Intel Xeon)."]}}